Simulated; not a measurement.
{"formula": "CuAl7", "space_group": "Fm-3m", "property": "orbital make-up of the electronic states", "method": {"name": "r²SCAN, with Löwdin's projections of the states", "program": "our DFT code", "known_error": "In our tests on 61 crystals, our DFT code and VASP agreed within 0.05 eV on a centre and 1 point on a share nine times in ten, but another choice of orbitals often changes a share by 10 to 60% of itself, and typically moves a centre by 0.1 eV, or by 0.3 for an early metal's d and 0.7 for a metal's p."}, "notes": ["Our DFT code projects the states on free atoms' orbitals, made orthogonal by Löwdin's method, and our own script averages over energy, so counts and shares are approximate.", "A shell's centre is the mean energy of the middle 80% of its filled states, over all its element's atoms, and its marks are the means around their 10% and 90% points. Its count includes its share of the bonds, so a formally empty shell has one too.", "Energies are from the Fermi level, and states are counted down to −12 eV, or −17 for Al 3p. A shell may have gaps between its marks, so its centre is a mean and needn't be a level. Weight in a distant band can pull a mark far out, and the centre too.", "Densities of states are of both spins, and are converged to about 5%, except beside narrow peaks and in dips. Those at the Fermi level are averaged over about 0.1 eV, so beside a steep edge they take in its tail.", "The rest of the states lies in shells that aren't named, such as most elements' outer s, or in no orbital, as between the atoms. Most metals' empty p shells aren't projected on, so their neighbours' counts and shares take in part of that weight."], "structure": {"cell": {"a": 7.876}, "sites": [["Cu", "4a", 0, 0, 0], ["Al", "4b", 0.5, 0.5, 0.5], ["Al", "24d", 0, 0.25, 0.25]], "relaxed_in": "r²SCAN", "starting_structure": "a calculated one from the Alexandria database"}, "values": {"filled_shells": {"Cu 3d": {"electrons_per_atom": 9.7, "centre_eV": -3.7, "lower_mark_eV": -4.5, "upper_mark_eV": -2.6}, "Al 3p": {"electrons_per_atom": 2.1, "centre_eV": -4.51, "lower_mark_eV": -9.0, "upper_mark_eV": -0.9}}, "states_at_the_fermi_level_per_eV_per_atom": 0.32, "mean_states_per_eV_per_atom_in_ranges_from_the_fermi_level": {"−1.5 to 0 eV": 0.35, "−0.3 to 0 eV": 0.37, "0 to 0.3 eV": 0.27, "0 to 1.5 eV": 0.35}, "shares_at_the_fermi_level_percent": {"Al 3p": 58, "Cu 3d": 4, "the rest": 38}, "states_at_the_fermi_level_per_eV_per_atom_of_its_element": {"Cu 3d": 0.1, "Al 3p": 0.21}}, "ground_state": {"method": "r²SCAN", "program": "our DFT code", "energy_above_hull_meV_per_atom": 67, "magnetic_order": "none"}, "notes_on_the_results": {"notes": ["Within 1.5 eV of the Fermi level the density of states, per eV and atom and averaged over about 0.1 eV, is highest (0.40) at −0.25 eV. Within 1.5 eV of the Fermi level it is lowest (0.25) at +0.20 eV."]}, "run_times": {"this_property": ["Our DFT code, r²SCAN single point with density of states (8 atoms, 8×8×8 k-mesh, 15×15×15 k-mesh for the density of states): 12 s on 4 vCPUs (AMD EPYC)."]}}